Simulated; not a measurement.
{"formula": "YP5O14", "space_group": "C2/c", "property": "point defect", "of": {"defect": "Ca on Y's site", "site": ["Y", "4e", 0, 0.4684, 0.25]}, "method": {"name": "r²SCAN supercell at one k-point, searched from several starting structures in PBEsol, corrected for its size, and set against HSE06's band edges", "program": "VASP 6.6.1, with our DFT code for the band edges and the permittivity, and pydefect 0.10.1 for the correction", "known_error": "Twenty-four acceptors' levels were 0.26 eV from measured ones on average, and mostly too deep; formation energies were 0.5 eV off for Schottky and Frenkel pairs, nearly all in halides, and a like calculation of neutral oxygen vacancies was 0.8 eV off."}, "notes": ["Only the nearest neighbours are listed, so longer bonds may be left out.", "The remaining notes are on the crystal's structure and ground state.", "The gap in r²SCAN is typically 20 to 30% too narrow, by our tests."], "caution": "Some of these results are doubtful; see the notes after them.", "values": {"stable_charges": null, "transition_levels": null, "formation_energy_with_fermi_level_at_valence_band_top_eV": null, "formation_energy_with_fermi_level_in_mid_gap_eV": null}, "structure": {"cell": {"a": 12.919, "b": 12.791, "c": 12.467, "beta": 91.43}, "sites": [["Y", "4e", 0, 0.0201, 0.25], ["Y", "4e", 0, 0.4684, 0.25], ["P", "8f", 0.0239, 0.3486, 0.5336], ["P", "8f", 0.146, 0.034, 0.9996], ["P", "8f", 0.1488, 0.1683, 0.6029], ["P", "8f", 0.1779, 0.2483, 0.2605], ["P", "8f", 0.1823, 0.3632, 0.8906], ["O", "8f", 0.0239, 0.3983, 0.4273], ["O", "8f", 0.0602, 0.4028, 0.6327], ["O", "8f", 0.0769, 0.0655, 0.087], ["O", "8f", 0.0855, 0.2393, 0.5223], ["O", "8f", 0.0899, 0.1287, 0.693], ["O", "8f", 0.0918, 0.3019, 0.9437], ["O", "8f", 0.113, 0.038, 0.8863], ["O", "8f", 0.1161, 0.1549, 0.2844], ["O", "8f", 0.1291, 0.3491, 0.2322], ["O", "8f", 0.1527, 0.4516, 0.8219], ["O", "8f", 0.1935, 0.0822, 0.5273], ["O", "8f", 0.2419, 0.2731, 0.8348], ["O", "8f", 0.2441, 0.2375, 0.636], ["O", "8f", 0.2496, 0.3966, 0.9916]], "relaxed_in": "r²SCAN", "starting_structure": "a calculated one from the Materials Project"}, "ground_state": {"method": "r²SCAN", "program": "our DFT code", "energy_above_hull_meV_per_atom": 0, "magnetic_order": "none"}, "notes_on_the_results": {"notes": ["Charges from +1 to −1 were calculated, in a supercell of 80 atoms whose images lie 9.1 Å apart. There, at one mean-value k-point, away from Γ, VASP relaxed ten defect structures with PBEsol, and then, with r²SCAN, the best at each charge that the defect held. A relaxation stops, often at its first step in the second functional, once it is predicted to gain under 4 meV more in the first or 8 meV in the second, and that gain is counted. One that runs out of steps may have up to 50 meV left. The size correction (after Kumagai and Oba) uses a static permittivity of 5.6 to 6.1 by axis. Of two sites it is on the one that is lowest at a charge of −1, by 0.02 eV in PBEsol. Its other charges were started only there, and on another site its levels may differ.", "The band edges are HSE06's, by our DFT code, 7.5 eV apart. Aligned by the mean electrostatic potential, HSE06's valence-band top lies 0.85 eV below r²SCAN's, and its conduction-band bottom 0.41 eV above r²SCAN's, whose gap is 6.24 eV with the supercell's settings. Unless it is said below, a deep level stays put while those edges move, so its depth changes by that edge's shift.", "The defect's levels aren't settled, since at a charge of +1 the whole cell rearranged. Started from the same rearrangement, the perfect supercell gains nothing that matters in PBEsol, so the rearrangement is the defect's own, and reaches too far for this cell.", "The study goes on without counting those runs of the defect, so none of the numbers below is settled. As the Fermi level rises through the gap, the defect's charge goes from 0 to −1. (0/−1) lies 2.02 eV above the valence-band top and 5.47 eV below the conduction-band bottom: its hole traps itself on a pair of O that were 2.58 Å apart. That comes from the closed shell's own orbital, counted from the band edge, which avoids the self-interaction that spreads such a carrier. This level moves with that edge, so HSE06's shift is no part of its depth. A missing state could only deepen the acceptor level.", "At a charge of −1, it has 8 O at 2.32 to 2.46 Å, where Y had 8 O at 2.28 to 2.40 Å. At a charge of 0 the defect has the trapped hole. It is shared by two O, which close from 2.58 to 2.36 Å and hold 64% and 30% of its orbital.", "Formation energy, not settled: −0.38 eV with the Fermi level in mid-gap (1.34 eV at the valence-band top and −4.13 eV at the conduction-band bottom), under the conditions of growth that favour the defect most, with chemical potentials, counted from the elements at 0 K, of −8.93 eV for Ca and −12.08 eV for Y, in equilibrium with O₂ gas at 1000 K and 1 bar, solid P₂O₅ from the Materials Project and solid CaP₄O₁₁ from the Materials Project. Where the energy is below zero, the defect would form until it had moved the Fermi level.", "At a charge of 0 the defect can capture an electron from the conduction-band bottom, which frees 5.47 eV. Its luminescence isn't settled, since its levels aren't, so these numbers are only for information. The atoms then move, by 2.7 amu^½ Å in mass-weighted distance, and give 1.47 eV to phonons, so the emission peaks at 4.00 eV. Of that relaxation, 0.37 eV is the correction for the cell's size, mostly for the ions' polarisation beyond it. The motion and its forces are only those within the cell. By the forces that set off that motion, the phonons' mean energy is 88 meV, and so the Huang–Rhys factor is 17. That makes the band 0.85 eV wide at half its height in the cold, and 0.88 eV at 300 K. The two states' parabolas cross 2.7 eV up, which is the classical barrier to capture without light. Any error in HSE06's gap passes into these energies.", "At a charge of +1 at least one starting structure didn't settle, or rearranged the whole cell, and is left out.", "These further numbers aren't settled. A state at a charge of +1 isn't counted, since the whole cell rearranged. If it is counted, then by r²SCAN's own states, at +1, 0 and −1, without the trapped one, (+1/0) lies 0.40 eV above the valence-band top."]}, "run_times": {"this_property": ["Our DFT code, r²SCAN single point (80 atoms, 12 k-points): 15 s on 16 vCPUs (AMD EPYC).", "Our DFT code, HSE06 single point with band energies (80 atoms, 9 k-points, bands at 1 k-point): 5.8 min on 32 vCPUs (AMD EPYC).", "Our DFT code, r²SCAN single point with band energies (80 atoms, 30 k-points, bands at 4 k-points): 22 s on 16 vCPUs (AMD EPYC).", "Our DFT code, r²SCAN DFPT Γ-point phonons, permittivity and Born charges with their ground state (80 atoms, 12 k-points, further k-points of its own for the field's response): 7.9 min on 16 vCPUs (AMD EPYC).", "pydefect, finite-size charge corrections, 20 runs: 2 to 3 s each on 4 vCPUs, summing to 43 s.", "Its runs, timed or not, include those on the perfect crystal, and any on an element, but not those behind its hull of competing phases."]}}